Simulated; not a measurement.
{"formula": "Mo3Pt", "space_group": "Pm-3n", "property": "orbital make-up of the electronic states", "method": {"name": "r²SCAN, with Löwdin's projections of the states", "program": "our DFT code", "known_error": "In our tests on 61 crystals, our DFT code and VASP agreed within 0.05 eV on a centre and 1 point on a share nine times in ten, but another choice of orbitals often changes a share by 10 to 60% of itself, and typically moves a centre by 0.1 eV, or by 0.3 for an early metal's d and 0.7 for a metal's p."}, "notes": ["Our DFT code projects the states on free atoms' orbitals, made orthogonal by Löwdin's method, and our own script averages over energy, so counts and shares are approximate.", "A shell's centre is the mean energy of the middle 80% of its filled states, over all its element's atoms, and its marks are the means around their 10% and 90% points. Its count includes its share of the bonds, so a formally empty shell has one too.", "Energies are from the Fermi level, and states are counted down to −12 eV, or −17 for Mo 4d. A shell may have gaps between its marks, so its centre is a mean and needn't be a level. Weight in a distant band can pull a mark far out, and the centre too.", "Densities of states are of both spins, and are converged to about 5%, except beside narrow peaks and in dips. Those at the Fermi level are averaged over about 0.1 eV, so beside a steep edge they take in its tail.", "The rest of the states lies in shells that aren't named, such as most elements' outer s, or in no orbital, as between the atoms. Most metals' empty p shells aren't projected on, so their neighbours' counts and shares take in part of that weight.", "These states are calculated without spin–orbit coupling, which would split Pt 5d."], "caution": "The crystal's structure or ground state is in some doubt; see the notes after the results.", "structure": {"cell": {"a": 4.985}, "sites": [["Mo", "6c", 0.25, 0, 0.5], ["Pt", "2a", 0, 0, 0]], "relaxed_in": "r²SCAN", "starting_structure": "a calculated one from the Materials Project"}, "values": {"filled_shells": {"Mo 4d": {"electrons_per_atom": 5.2, "centre_eV": -2.7, "lower_mark_eV": -5.5, "upper_mark_eV": -0.4}, "Pt 5d": {"electrons_per_atom": 8.7, "centre_eV": -4.42, "lower_mark_eV": -5.7, "upper_mark_eV": -1.4}}, "states_at_the_fermi_level_per_eV_per_atom": 0.94, "mean_states_per_eV_per_atom_in_ranges_from_the_fermi_level": {"−1.5 to 0 eV": 0.93, "−0.3 to 0 eV": 1.18, "0 to 0.3 eV": 0.76, "0 to 1.5 eV": 0.71}, "shares_at_the_fermi_level_percent": {"Mo 4d": 78, "Pt 5d": 16, "the rest": 6}, "states_at_the_fermi_level_per_eV_per_atom_of_its_element": {"Mo 4d": 0.97, "Pt 5d": 0.59}}, "ground_state": {"method": "r²SCAN", "program": "our DFT code", "energy_above_hull_meV_per_atom": 70, "magnetic_order": "none"}, "notes_on_the_results": {"notes": ["Within 1.5 eV of the Fermi level the density of states, per eV and atom and averaged over about 0.1 eV, is highest (1.38) at −0.40 eV. It stays above half of that from −0.88 to +0.38 eV. Within 1.5 eV of the Fermi level it is lowest (0.49) at +0.70 eV.", "The remaining notes are on the crystal's structure and ground state.", "Learned potentials relaxed some other structures of this formula and put them higher, and DFT didn't calculate them, so one may still be lower."]}, "run_times": {"this_property": ["Our DFT code, r²SCAN single point with density of states (8 atoms, 7×7×7 k-mesh, 13×13×13 k-mesh for the density of states): 28 s on 4 vCPUs (Intel Xeon)."]}}